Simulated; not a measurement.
{"step": "ring-C6* → chain-C6*", "abbreviations": {"ring-C6": "a ring of bare carbon atoms, C6", "chain-C6": "a chain of bare carbon atoms, C6"}, "face": "δ-Ni₂Si(100)", "about": "Part of a survey of atoms and small clusters of C, B, Si and P, some with N or O, which a precursor or co-reactant might leave in the thermal atomic layer deposition of Ni2Si on itself. The slab was cut from the crystal at rev-vdW-DF2's lattice (a = 5.016, b = 3.715, c = 7.040 Å), and is 6.9 Å thick, with its lowest 44% of atoms held and Ni outermost. In rev-vdW-DF2 it had the lowest surface energy, by only 1 to 3%, of 57 endings of 9 low-index faces that aren't polar, each in its smallest cell, at chemical potentials midway between those of the film's equilibria with its two neighbouring solids. In rev-vdW-DF2's tests of this slab with Cl, CO and an adatom, a finer k-mesh than the energies' moved an energy of adsorption by up to 0.007 eV (0.5%), a wider cell (where the site was the same) by 0.009 eV (0.7%), and more held layers by 0.07 eV (5.0%), where the percentages are of those energies' mean size. The film is taken to be this form of the crystal, though it may grow in another, or be amorphous.", "method": "Plane-wave PAW DFT in our DFT code. rev-vdW-DF2 made the structures and vibrations, from starts that learned potentials proposed, and r²SCAN+rVV10, optB88-vdW and RPBE are single points on those structures. optB88-vdW is close kin to rev-vdW-DF2, so their agreement shows little, and RPBE has no dispersion, so it binds large fragments too weakly. A star marks what is adsorbed. Each fragment is alone in its cell on a clean face, where a film that grows is crowded and rough. Energies are electronic, with no zero-point energy unless they say so. The slab is Ni48Si24, with its lowest 32 atoms held, in a cell of 1.05 nm² by 22.5 Å, with a dipole correction. Its k-mesh is 2×2 shifted for structures and 3×3 for energies, which are extrapolated from a Gaussian smearing of 0.2 eV. Each energy had a search for lower electronic states. rev-vdW-DF2's also tested for a magnet, and the other methods have spin only where it found one. Wavenumbers are with the slab held still, so by the reduced mass the stretch of a bond to one of its atoms is too low, by up to about half where that atom is much the lighter. Reactants and products are each at their lowest found, and apart, from runs that aren't among those timed here. Atoms count as bonded within 1.22 times the sum of their covalent radii plus 0.1 Å, and hollows of different stacking aren't told apart.", "search": "The learned potential PET-MAD began 18 scans and 40 guesses with the bonds half made, and refined the lowest, which it also tried at 24 other places. Another learned potential climbed from 32 copies of the lowest tops. DFT tried 1 of the lowest paths, and a lower one may exist. Moves between sites and conformers are taken to be faster than the step. One calculator jumped between all these structures, which is the likely cause of any warning on its trajectory's energy.", "known_errors": ["Against 15 barriers of small molecules on Ru, Rh, Ir and NiAl, derived from measurements (three are those of functionals that match molecular beams, one of them RPBE), the mean absolute error was 0.41 eV (46% of the mean size) in rev-vdW-DF2, 0.50 (55%) in r²SCAN+rVV10, 0.35 (39%) in optB88-vdW and 0.16 (18%) in RPBE. On average rev-vdW-DF2 put the 7 from the gas 0.56 eV (77%) too low, the 5 splittings on the surface 0.29 eV (31%) too low and the 3 recombinations 0.28 eV (22%) too high. In rev-vdW-DF2, 29 differences between them of over 0.2 eV (0.87 on average) were 58% off, and 86% had the right sign. So rev-vdW-DF2 missed our pass mark (0.2 eV and 25%, with differences under 50% off and 85% right in sign). RPBE met it. Trends between faces are barely tested. No measured case had a halogen, a precursor or a large ligand, or was on Mo or a silicide.", "No measured case had B, Si, P, a bare cluster or a C–C scission, and the error in an energy of formation grows with each atom.", "A random 162 steps were searched again on PET-MAD alone, about three times as hard and from another seed. In rev-vdW-DF2 its top was over 0.1 eV lower (about 14% of a typical barrier) in 24, and that much higher in 11. Only 10 of the lower ones were converged saddles that lead to the products, and those were at most 0.5 eV lower.", "As a test of the program alone, VASP made r²SCAN+rVV10 single points on the same structures for 1099 steps of smaller fragments without spin. Its barriers differed from our DFT code's by a mean 0.004 eV (0.6% of their mean size), and by at most 0.03."], "outcome": "The top is a saddle that was converged on DFT's forces, with a negative curvature along its mode. DFT relaxations from its two sides gave the structures before and after it. Those could stop at 0.05 eV/Å, so either may be a shelf and no true minimum.", "top_above_the_reactants_eV": {"rev-vdW-DF2": 0.31, "r²SCAN+rVV10": 0.26, "optB88-vdW": 0.26, "RPBE": 0.27, "range": "0.05 eV, 18% of their mean size (0.05 eV without RPBE)"}, "reaction_energy_eV": {"rev-vdW-DF2": -1.51, "r²SCAN+rVV10": -1.62, "optB88-vdW": -1.67, "RPBE": -1.88, "range": "0.37 eV, 22% of their mean size (0.16 eV without RPBE)", "signs": "agree"}, "rates": {"about": "By transition-state theory, at kT/h over the highest in free energy of the top and the two sides, with no tunnelling, diffusion or count of equivalent paths. Where two fragments meet, a constant is per site, and is to be multiplied by both coverages. The adsorbate's atoms vibrate harmonically on a rigid slab, with imaginary modes and those under 50 cm⁻¹ raised to that, which understates the entropy of what is loosely bound.", "°C": [200, 300, 400], "forward": {"rev-vdW-DF2_zero_point_change_to_the_top_eV": -0.03, "rev-vdW-DF2_prefactor_over_the_top_at_300_°C_per_s": "9.9e+12", "log10_rate_constant_per_s": {"rev-vdW-DF2": [10.0, 10.5, 11.0], "r²SCAN+rVV10": [10.5, 11.0, 11.3], "optB88-vdW": [10.5, 11.0, 11.3], "RPBE": [10.4, 10.9, 11.3], "range": [0.5, 0.5, 0.3], "range_without_RPBE": [0.5, 0.5, 0.3]}}, "backward": {"rev-vdW-DF2_zero_point_change_to_the_top_eV": -0.01, "rev-vdW-DF2_prefactor_over_the_top_at_300_°C_per_s": "4.7e+11", "log10_rate_constant_per_s": {"rev-vdW-DF2": [-7.6, -4.3, -1.9], "r²SCAN+rVV10": [-8.2, -4.8, -2.4], "optB88-vdW": [-8.8, -5.3, -2.8], "RPBE": [-11.0, -7.1, -4.4], "range": [3.4, 2.8, 2.5], "range_without_RPBE": [1.2, 1.0, 0.9]}}}, "in_rev-vdW-DF2": {"apart": {"ring-C6*": "C to 1 Ni and 1 Si (×2); C to 1 Ni (×4)", "chain-C6*": "C to 3 Ni and 1 Si; C to 1 Ni (×2); C to 2 Ni"}, "along_the_path": {"before": {"eV_against_the_top_on_the_structures_mesh": -0.3, "parting_C1–C6_Å": 1.54, "bonded": "C to 1 Ni and 1 Si (×2); C to 1 Ni (×4)"}, "top": {"eV_against_the_top_on_the_structures_mesh": 0.0, "parting_C1–C6_Å": 2.04, "bonded": "C to 1 Ni and 1 Si (×2); C to 1 Ni (×4)"}, "after": {"eV_against_the_top_on_the_structures_mesh": -0.68, "parting_C1–C6_Å": 3.41, "bonded": "C to 1 Ni and 1 Si (×2); C to 1 Ni (×4)"}}, "at_the_top": {"bonds_to_the_slab_Å": {"C1–Si(s)": [1.89], "C1–Ni(s)": [2.08], "C2–Ni(s)": [1.98], "C3–Ni(s)": [1.95], "C4–Ni(s)": [1.95], "C5–Ni(s)": [1.98], "C6–Si(s)": [1.89], "C6–Ni(s)": [2.08]}, "own_bonds_Å": {"C1–C2": 1.34, "C2–C3": 1.38, "C3–C4": 1.45, "C4–C5": 1.38, "C5–C6": 1.34}, "bader_charge_e": -2.19, "bader_charges_e": {"C1": -0.72, "C2": -0.23, "C3": -0.15, "C4": -0.15, "C5": -0.23, "C6": -0.72}, "work_function_eV": {"clean": 4.95, "with_it": 5.29}, "d_band_centre_of_the_bonded_atoms_when_clean_eV": -1.48, "largest_move_of_a_slab_atom_Å": 0.61, "wavenumbers_cm-1": "390i 193 245 256 351 387 405 452 472 522 539 569 662 897 1074 1133 1468 1529", "structure_Å": "C1 0.00 0.00 0.83; C2 -0.64 -1.10 1.23; C3 -1.92 -1.60 1.33; C4 -2.98 -0.60 1.33; C5 -2.55 0.71 1.23; C6 -1.48 1.40 0.83; Si(s) 1.36 0.45 -0.40; Ni(s) -0.20 -1.42 -0.67; Ni(s) -1.93 -3.12 0.11; Ni(s) -4.49 -0.70 0.11; Ni(s) -2.89 1.13 -0.67; Si(s) -1.11 2.79 -0.40"}}, "run_times": ["a search for a fragment's poses with the learned potential PET-MAD (78 atoms): 495 s on 16 vCPUs (AMD EPYC).", "a search for a step's saddles with the learned potential PET-MAD (78 atoms): 530 s on 16 vCPUs (Intel Xeon).", "rev-vdW-DF2 search for a saddle and its ends in our DFT code, with the learned potential PET-MAD choosing the steps (78 atoms): 279 s on 16 vCPUs (AMD EPYC).", "rev-vdW-DF2 relaxation of a slab in our DFT code (72 atoms): 23 s on 16 vCPUs (AMD EPYC).", "rev-vdW-DF2 single point on a slab in our DFT code, with a search for lower electronic states, 3 runs (72 to 78 atoms): 21 to 569 s each on 16 vCPUs (AMD EPYC, Intel Xeon).", "r²SCAN+rVV10 single point on a slab in our DFT code, with a search for lower electronic states, 2 runs (72 to 78 atoms): 89 to 161 s each on 16 vCPUs (AMD EPYC, Intel Xeon).", "optB88-vdW single point on a slab in our DFT code, with a search for lower electronic states, 2 runs (72 to 78 atoms): 32 to 86 s each on 16 vCPUs (AMD EPYC, Intel Xeon).", "RPBE single point on a slab in our DFT code, with a search for lower electronic states, 2 runs (72 to 78 atoms): 26 to 56 s each on 16 vCPUs (AMD EPYC).", "searches for saddles and their ends with a learned potential, and not DFT (78 atoms): 5 s on one shared H100.", "rev-vdW-DF2 force constants of an adsorbate by finite differences in our DFT code (78 atoms): 431 s on 16 vCPUs (AMD EPYC)."]}